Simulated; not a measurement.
{"material": "amorphous SiO₂/largely crystalline HfO₂ with an oxide layer of 75% Sn and 25% Ca", "family": "dipole layers between amorphous silica and largely crystalline hafnia", "design": {"dopant": "Ca", "codopant": "Sn", "share": 75}, "added_cations_1e14_per_cm2": {"Ca": 1.81, "Sn": 5.44}, "method": "Learned potentials made this structure. NEP89 quenched the two films, and PET-MAD relaxed them, and then, with every mass set to 25 u, melted the middle of the stack at 5000 K, held it at 3200 K for 4.5 ps, cooled it to 1400 K in 9 ps and then to 100 K, and relaxed it. r²SCAN at 500 eV (PAW, Γ point, dipole correction) then relaxed it for up to 12 steps, towards 0.12 eV/Å. Atoms tagged 0 stayed where the potentials put them, and those tagged 2 moved as one body. The undoped stacks' and crystalline oxides' values were calculated beforehand in the DFT code, with the same PAW files. A threshold shift is the vacuum step of a blank, which is the same stack with a layer of HfO₂, less this stack's.", "check_against_measurements": "This method missed its check: for six elements, differences between mean shifts were 0.32 V off, where 0.25 was allowed and predicting no change gives 0.44. That supports a large change's direction, and not its size. The other quantities are unchecked. No measured shift was compared for Ca. No measured shift was compared for Sn.", "limits": "There is no silicon channel, gate metal or fixed charge, and the layer was put at the interface by hand. The potentials have no explicit long-range electrostatics. PET-MAD's energies favour large dipoles more than r²SCAN's do, so it probably exaggerates differences between layers. The slab's free faces can set its gap. The melt's height is fixed by an assumed volume for each oxide, which the added thickness mostly repeats.", "note": "This is one small glass. Its step scatters from glass to glass by 0.6 to 1.2 V, depending on the layer, so only the mean of many is a prediction. A state's shares are as the DFT code divides it among the atoms, and another division would give other shares.", "zero_of_the_shifts": "The blank only adds HfO₂ to HfO₂, which should shift nothing, yet its vacuum step lies 0.26 ± 0.05 V from that of the stack with no layer, for an unknown cause. So the zero of these shifts is unsure by about that much, and those from the blank were mostly more negative than the measured ones. This layer's mean shift is negative from the blank and positive from the stack with no layer, so the calculation doesn't show which way it moves a threshold.", "threshold_shift_of_all_cells_V": {"mean": -0.205, "standard_error": 0.081, "cells": 120, "mean_from_the_stack_with_no_layer": 0.043}, "r2SCAN": {"vacuum_step_hafnia_less_silica_eV": -2.025, "slab_gap_eV": 2.802, "highest_filled_state_shares": {"O": 0.94, "Si": 0.04, "Hf": 0.0, "Sn": 0.0, "Ca": 0.02}, "lowest_empty_state_shares": {"O": 0.59, "Si": 0.02, "Hf": 0.05, "Sn": 0.31, "Ca": 0.02}, "threshold_shift_V": 0.481, "largest_force_left_eV_per_angstrom": 0.096, "dopants": {"Ca": {"effective_coordination_number": 3.67, "oxygen_bond_angstrom": 2.343, "share_of_its_oxygens_on_Si": 0.78, "share_of_its_oxygens_on_Hf": 0.22}, "Sn": {"effective_coordination_number": 4.59, "oxygen_bond_angstrom": 2.009, "share_of_its_oxygens_on_Si": 0.43, "share_of_its_oxygens_on_Hf": 0.43}}, "Si_O_Si_bridges": 42, "oxygens_on_one_Si": 12, "O_O_bonds": 0}, "structure_from_the_learned_potentials": {"cell_angstrom": [10.5, 10.5, 29.0], "elements": "O Si Si Si O O O Si O O O O O O O Si O O Si Si O O Si O O Si O O Si O Si O Si O Si O O O Si O O O O O Si Si O O O Si O O O O Si O O Si O O O O O Si O Si O Si Si Si O O O O O Hf O Hf O O Hf Hf Hf Hf Hf O O O Hf O O O O Hf O Hf O O O O O O O O O O O O O Hf O Hf Hf O Hf Hf O O O O Hf Hf O O O Hf O O Hf O Hf Hf Hf O O O Hf O O O O Hf O O O Sn Sn O O Sn Sn O O O O O Ca O Ca O Sn O Sn O O O", "tags": "1110101001101010110001001000111010000111111011110110101010000101001110101111211111112121212222212212122212221221222111112111222111222211221221211111111111111111111111", "positions_angstrom": [[3.86, 10.24, 12.091], [7.345, 9.056, 10.266], [4.164, 1.329, 12.236], [6.634, 8.382, 7.333], [3.309, 2.262, 11.234], [3.826, 2.789, 8.648], [3.629, 7.764, 11.479], [9.465, 2.589, 8.101], [0.504, 2.255, 7.637], [6.063, 8.682, 11.162], [10.146, 5.597, 10.251], [0.215, 10.23, 7.595], [8.558, 7.022, 16.595], [9.564, 5.928, 5.914], [7.671, 0.117, 10.631], [0.152, 10.073, 5.959], [8.619, 8.003, 10.319], [6.947, 2.721, 10.195], [8.408, 1.641, 5.664], [4.251, 2.934, 7.109], [5.741, 6.997, 7.335], [3.794, 1.768, 13.81], [5.97, 5.375, 7.256], [7.142, 5.053, 6.192], [7.258, 5.083, 11.317], [5.689, 0.572, 5.926], [8.088, 7.968, 6.79], [10.138, 7.206, 8.224], [0.171, 1.846, 10.671], [10.023, 9.19, 15.48], [6.409, 4.293, 10.249], [8.391, 1.663, 7.299], [3.544, 3.441, 10.108], [6.766, 9.087, 8.776], [2.854, 0.858, 5.972], [1.548, 0.157, 5.3], [4.211, 0.313, 5.256], [1.336, 1.133, 9.792], [10.038, 7.237, 9.859], [0.358, 3.292, 11.402], [4.806, 4.29, 10.618], [8.956, 9.693, 13.222], [2.211, 4.397, 9.998], [4.683, 4.481, 6.809], [9.37, 0.771, 12.995], [5.406, 9.442, 14.884], [3.854, 9.343, 15.505], [9.439, 2.16, 9.658], [3.076, 2.492, 6.047], [7.15, 1.528, 11.251], [0.745, 7.913, 10.684], [6.43, 4.784, 8.692], [1.037, 8.973, 13.409], [9.149, 4.119, 7.705], [4.716, 8.796, 12.037], [2.651, 0.53, 7.582], [1.187, 1.391, 16.487], [9.586, 7.378, 6.691], [9.504, 0.503, 5.266], [8.792, 3.213, 5.266], [6.974, 1.133, 5.076], [5.847, 3.218, 14.946], [6.045, 9.573, 6.421], [5.007, 1.831, 15.001], [5.433, 1.809, 6.963], [8.686, 4.574, 6.211], [10.434, 0.731, 11.78], [10.028, 8.66, 13.952], [0.914, 4.754, 10.908], [1.196, 0.878, 8.216], [8.198, 1.8, 12.503], [10.424, 8.464, 5.794], [8.287, 2.645, 20.184], [3.098, 0.212, 18.266], [1.321, 2.682, 20.252], [8.366, 6.625, 18.662], [10.088, 1.287, 22.109], [3.11, 4.147, 19.829], [3.076, 8.0, 18.112], [8.348, 5.142, 20.033], [4.766, 1.396, 18.47], [10.103, 3.973, 19.758], [9.93, 9.331, 19.83], [6.511, 9.34, 19.818], [6.588, 5.066, 23.498], [1.236, 5.175, 20.025], [4.839, 9.018, 23.862], [4.909, 2.68, 20.225], [4.84, 7.65, 22.392], [2.739, 6.858, 14.01], [3.084, 3.816, 21.912], [6.588, 6.534, 22.103], [10.091, 3.815, 21.915], [10.088, 5.064, 23.5], [3.086, 1.286, 22.106], [8.162, 1.401, 18.521], [4.835, 3.769, 23.862], [1.341, 9.015, 23.864], [8.294, 7.919, 20.305], [10.087, 6.534, 22.107], [4.801, 10.459, 20.034], [1.34, 3.768, 23.874], [1.337, 0.957, 23.924], [8.338, 0.961, 23.923], [6.492, 2.775, 18.148], [8.334, 6.213, 23.921], [6.595, 3.813, 21.914], [4.839, 0.959, 23.916], [4.978, 5.228, 19.898], [4.838, 2.4, 22.391], [6.595, 9.063, 21.909], [1.536, 1.507, 18.485], [1.337, 7.649, 22.389], [1.337, 6.211, 23.922], [8.339, 7.652, 22.39], [1.333, 6.659, 18.606], [9.215, 10.253, 17.823], [10.066, 7.842, 18.518], [10.111, 2.477, 18.297], [1.454, 7.923, 20.249], [10.088, 10.312, 23.495], [3.073, 9.291, 19.736], [1.104, 10.432, 19.71], [4.77, 7.945, 20.161], [3.09, 6.535, 22.107], [6.59, 10.315, 23.494], [10.09, 9.064, 21.908], [6.514, 0.217, 18.202], [6.579, 4.028, 19.808], [0.532, 4.222, 15.413], [1.337, 2.402, 22.398], [8.34, 2.404, 22.396], [3.087, 10.311, 23.494], [8.343, 3.769, 23.873], [5.834, 0.486, 14.587], [3.061, 5.543, 18.372], [3.087, 5.064, 23.498], [6.592, 1.286, 22.104], [8.268, 10.499, 20.108], [4.84, 6.211, 23.924], [8.341, 9.018, 23.865], [4.848, 6.675, 18.401], [3.087, 9.063, 21.907], [6.618, 8.867, 15.762], [10.182, 1.39, 14.246], [7.045, 3.911, 16.35], [3.102, 7.426, 15.798], [3.107, 2.781, 18.398], [9.72, 7.041, 13.944], [1.887, 7.428, 12.317], [10.049, 5.917, 15.778], [4.719, 6.56, 16.429], [5.291, 8.569, 13.536], [6.683, 7.888, 18.368], [6.778, 5.253, 17.911], [5.731, 1.456, 12.0], [8.805, 5.09, 12.731], [1.242, 6.878, 16.484], [2.032, 0.255, 14.751], [10.054, 5.321, 18.046], [8.369, 9.005, 16.542], [4.431, 1.605, 16.455], [10.181, 2.535, 15.91], [8.294, 2.244, 16.476], [1.228, 5.543, 12.261], [8.421, 4.726, 15.143]]}, "structure_after_r2SCAN": {"cell_angstrom": [10.5, 10.5, 29.0], "elements": "O Si Si Si O O O Si O O O O O O O Si O O Si Si O O Si O O Si O O Si O Si O Si O Si O O O Si O O O O O Si Si O O O Si O O O O Si O O Si O O O O O Si O Si O Si Si Si O O O O O Hf O Hf O O Hf Hf Hf Hf Hf O O O Hf O O O O Hf O Hf O O O O O O O O O O O O O Hf O Hf Hf O Hf Hf O O O O Hf Hf O O O Hf O O Hf O Hf Hf Hf O O O Hf O O O O Hf O O O Sn Sn O O Sn Sn O O O O O Ca O Ca O Sn O Sn O O O", "tags": "1110101001101010110001001000111010000111111011110110101010000101001110101111211111112121212222212212122212221221222111112111222111222211221221211111111111111111111111", "positions_angstrom": [[3.831, 10.178, 11.931], [7.292, 8.998, 10.281], [4.063, 1.259, 12.196], [6.634, 8.382, 7.333], [3.268, 2.239, 11.197], [3.826, 2.789, 8.648], [3.571, 7.663, 11.548], [9.465, 2.589, 8.101], [0.504, 2.255, 7.637], [6.024, 8.538, 11.168], [10.109, 5.564, 10.228], [0.215, 10.23, 7.595], [8.205, 6.989, 16.595], [9.564, 5.928, 5.914], [7.555, 0.062, 10.703], [0.152, 10.073, 5.959], [8.582, 7.966, 10.322], [6.839, 2.662, 10.198], [8.408, 1.641, 5.664], [4.251, 2.934, 7.109], [5.741, 6.997, 7.335], [3.566, 1.626, 13.755], [5.97, 5.375, 7.256], [7.142, 5.053, 6.192], [7.231, 5.032, 11.299], [5.689, 0.572, 5.926], [8.088, 7.968, 6.79], [10.138, 7.206, 8.224], [0.116, 1.812, 10.673], [9.896, 9.143, 15.5], [6.366, 4.256, 10.234], [8.391, 1.663, 7.299], [3.512, 3.437, 10.099], [6.766, 9.087, 8.776], [2.854, 0.858, 5.972], [1.548, 0.157, 5.3], [4.211, 0.313, 5.256], [1.283, 1.09, 9.803], [10.0, 7.205, 9.854], [0.324, 3.253, 11.404], [4.767, 4.293, 10.608], [8.841, 9.645, 13.222], [2.17, 4.377, 10.005], [4.683, 4.481, 6.809], [9.254, 0.724, 12.98], [5.2, 9.401, 14.949], [3.65, 9.24, 15.545], [9.399, 2.15, 9.655], [3.076, 2.492, 6.047], [7.033, 1.492, 11.281], [0.693, 7.877, 10.705], [6.43, 4.784, 8.692], [0.911, 8.915, 13.446], [9.149, 4.119, 7.705], [4.662, 8.734, 12.019], [2.651, 0.53, 7.582], [0.779, 1.357, 16.572], [9.586, 7.378, 6.691], [9.504, 0.503, 5.266], [8.792, 3.213, 5.266], [6.974, 1.133, 5.076], [5.436, 3.191, 15.009], [6.045, 9.573, 6.421], [4.667, 1.767, 15.03], [5.433, 1.809, 6.963], [8.686, 4.574, 6.211], [10.348, 0.707, 11.795], [9.899, 8.605, 13.96], [0.862, 4.72, 10.905], [1.196, 0.878, 8.216], [8.107, 1.783, 12.504], [10.424, 8.464, 5.794], [7.819, 2.585, 20.203], [2.631, 0.149, 18.282], [0.873, 2.638, 20.294], [7.92, 6.586, 18.668], [9.626, 1.233, 22.139], [2.663, 4.076, 19.867], [2.655, 7.949, 18.125], [7.914, 5.105, 20.049], [4.305, 1.33, 18.461], [9.656, 3.939, 19.793], [9.494, 9.278, 19.87], [6.062, 9.292, 19.843], [6.126, 5.012, 23.527], [0.782, 5.128, 20.065], [4.378, 8.964, 23.892], [4.468, 2.611, 20.238], [4.378, 7.596, 22.421], [2.565, 6.799, 14.058], [2.622, 3.762, 21.941], [6.126, 6.48, 22.133], [9.63, 3.761, 21.944], [9.626, 5.01, 23.53], [2.624, 1.232, 22.136], [7.718, 1.353, 18.525], [4.374, 3.715, 23.892], [0.879, 8.961, 23.893], [7.874, 7.866, 20.325], [9.625, 6.48, 22.137], [4.34, 10.398, 20.042], [0.878, 3.714, 23.904], [0.876, 0.903, 23.954], [7.876, 0.907, 23.953], [6.053, 2.72, 18.133], [7.873, 6.159, 23.951], [6.133, 3.759, 21.944], [4.377, 0.905, 23.946], [4.555, 5.155, 19.933], [4.377, 2.346, 22.42], [6.134, 9.009, 21.938], [1.076, 1.45, 18.555], [0.876, 7.595, 22.419], [0.875, 6.157, 23.951], [7.877, 7.598, 22.419], [0.898, 6.599, 18.631], [8.851, 10.268, 17.821], [9.63, 7.836, 18.502], [9.668, 2.459, 18.337], [0.998, 7.864, 20.269], [9.626, 10.258, 23.524], [2.618, 9.238, 19.766], [0.67, 10.379, 19.793], [4.29, 7.889, 20.217], [2.628, 6.481, 22.137], [6.129, 10.261, 23.523], [9.628, 9.01, 21.937], [6.065, 0.173, 18.251], [6.15, 3.953, 19.824], [0.146, 4.152, 15.394], [0.876, 2.348, 22.428], [7.878, 2.35, 22.426], [2.626, 10.257, 23.523], [7.882, 3.715, 23.903], [5.602, 0.469, 14.739], [2.614, 5.485, 18.441], [2.625, 5.01, 23.528], [6.13, 1.232, 22.134], [7.836, 10.443, 20.105], [4.378, 6.157, 23.954], [7.88, 8.964, 23.894], [4.408, 6.609, 18.48], [2.626, 9.009, 21.936], [6.412, 8.851, 15.85], [9.991, 1.33, 14.282], [6.67, 3.882, 16.355], [2.786, 7.362, 15.857], [2.652, 2.717, 18.433], [9.522, 7.002, 13.984], [1.799, 7.393, 12.338], [9.695, 5.845, 15.821], [4.35, 6.437, 16.519], [5.184, 8.608, 13.551], [6.202, 7.785, 18.462], [6.408, 5.18, 17.931], [5.646, 1.453, 12.099], [8.73, 5.04, 12.732], [0.896, 6.786, 16.507], [1.83, 0.257, 14.943], [9.645, 5.29, 18.062], [8.22, 8.963, 16.498], [3.925, 1.519, 16.418], [9.803, 2.474, 15.919], [7.905, 2.206, 16.468], [1.137, 5.51, 12.267], [8.051, 4.7, 15.176]]}, "run_times": ["melt and quench of 2 cells with the learned potential PET-MAD, 64 runs (166 atoms): 2,030 to 5,473 s each on 4 vCPUs (AMD EPYC, Intel Xeon).", "r²SCAN relaxation, 126 runs (166 atoms): 122 to 878 s each on 16 vCPUs (AMD EPYC, Intel Xeon).", "HSE06 single point, 4 runs (166 atoms): 543 to 712 s each on 16 vCPUs (AMD EPYC, Intel Xeon)."]}